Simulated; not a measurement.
{"formula": "Zr2Rh3Zn", "space_group": "P-3m1", "property": "electric field gradients and quadrupole couplings", "method": {"name": "r²SCAN", "program": "dft", "known_error": "In our tests on 74 crystals, 83 quadrupole couplings of various elements lay typically 10% from the measured ones, and within 25% four times in five, though small ones can be far off."}, "caution": "Some of these results are doubtful; see the notes after them.", "values": {"sites": null}, "structure": {"cell": {"a": 4.51, "c": 11.058}, "sites": [["Zr", "1a", 0, 0, 0], ["Zr", "1b", 0, 0, 0.5], ["Zr", "2d", "1/3", "2/3", 0.1852], ["Rh", "2c", 0, 0, 0.2498], ["Rh", "2d", "1/3", "2/3", 0.4225], ["Rh", "2d", "1/3", "2/3", 0.9201], ["Zn", "2d", "1/3", "2/3", 0.6646]], "relaxed_in": "r²SCAN", "starting_structure": "a calculated one from the Alexandria database"}, "ground_state": {"method": "r²SCAN", "program": "dft", "energy_above_hull_meV_per_atom": 42, "magnetic_order": "none"}, "notes_on_the_results": {"notes": ["The gradients are for atoms at rest. Vzz is the tensor's principal value of largest size, in 10²¹ V/m², and η its asymmetry. C_Q is the size of eQVzz/h, for ⁶⁷Zn, which has spin 5/2 and Q = +122 mb (Stone, IAEA, INDC(NDS)-0833, 2021). A site's number counts its element's sites in the structure's order. None is given as a value, since a gradient at Zn didn't settle.", "The gradient at Zn didn't settle, since its Vzz of about +0.02 changes by 0.06 on a coarser mesh of k-points.", "Vzz at other sites: Zr1 +0.35, Zr2 +2.84, Zr3 −0.07, Rh1 +3.34, Rh2 +2.38, Rh3 −3.15. Vzz at Zr3 is unsure, since it changes much with the k-points.", "At another element's site that isn't called unsure, a coarser mesh of k-points may change the gradient by up to a quarter, or by 0.04 × 10²¹ V/m² where it is small."]}, "run_times": {"this_property": ["r²SCAN single point with electric field gradients (12 atoms, 1,125 k-points): 12 s on 16 vCPUs (AMD EPYC).", "r²SCAN single point with electric field gradients (12 atoms, 605 k-points): 25 s on 4 vCPUs (AMD EPYC).", "Together these used 4.9 vCPU-minutes."]}}